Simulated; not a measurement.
{"formula": "CoRuAs6", "space_group": "C2/m", "property": "band gap", "method": {"name": "HSE06, without phonons or spin–orbit coupling", "program": "dft", "known_error": "In our tests HSE06 closed several narrow gaps, of up to 0.3 eV, and an optical one of 0.75 eV. A zero can also be false where the real crystal has a lower symmetry."}, "notes": ["The remaining notes are on the crystal's structure and ground state.", "r²SCAN puts the magnetic metals Cr, Fe and Co too low in energy beside many of their compounds, so one that has been made can seem unstable, most of all where that element is among its competing phases."], "values": {"band_gap_eV": 0.0}, "structure": {"cell": {"a": 11.767, "b": 8.34, "c": 8.364, "beta": 134.6}, "sites": [["Co", "4e", 0.25, 0.25, 0], ["Ru", "4f", 0.25, 0.25, 0.5], ["As", "4i", 0.1476, 0, 0.2939], ["As", "4i", 0.1597, 0, 0.0085], ["As", "8j", 0.0062, 0.3512, 0.8535], ["As", "8j", 0.1485, 0.1533, 0.6546]], "relaxed_in": "r²SCAN", "starting_structure": "a calculated one from the Alexandria database"}, "ground_state": {"method": "r²SCAN", "program": "dft", "energy_above_hull_meV_per_atom": 64, "band_gap_eV": 0.0, "magnetic_order": "none"}, "run_times": {"this_property": ["HSE06 single point with band energies (16 atoms, 60 k-points, bands at 8 k-points): 78 s on 16 vCPUs (Intel Xeon)."]}}